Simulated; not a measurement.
{"formula": "TlBi5S8", "space_group": "Cm", "property": "Bader charges", "method": {"name": "r²SCAN+rVV10, with Bader's analysis of the density", "program": "our DFT code", "known_error": "In our tests on over 100 crystals, our DFT code's and VASP's mean charges of an element differed by 0.01 e in the median, and by about 0.3 e at most, in perchlorates, where our DFT code's match a calculation with all the electrons."}, "notes": ["Sites are numbered by element in the order of the structure's list, and are given only where an element's atoms differ by 0.05 e or more.", "A Bader charge is not an oxidation state: in a salt it's usually smaller, and in an alloy it also counts how the atoms share the space.", "Our own script averages the atoms' charges, and gives any maximum of the density on a bond between two like atoms of a non-metal or metalloid to those atoms.", "The values leave out spin–orbit coupling.", "The remaining notes are on the crystal's structure and ground state.", "The ground state's two gaps alone don't show whether spin–orbit coupling has inverted the bands.", "Without spin–orbit coupling, the gap in r²SCAN+rVV10 of a compound of Pb, Bi or Po can be far wider than the real one, as it is in PbTe and Bi₂Te₃.", "With spin–orbit coupling a gap in r²SCAN+rVV10 is usually too narrow, unless the bands are inverted, so it needn't be nearer the real one than the gap without."], "caution": "The crystal's structure or ground state is in some doubt; see the notes after the results.", "structure": {"cell": {"a": 20.796, "b": 4.015, "c": 10.006, "beta": 104.61}, "sites": [["Tl", "2a", 0, 0, 0], ["Bi", "2a", 0.1324, 0, 0.5388], ["Bi", "2a", 0.1798, 0, 0.9255], ["Bi", "2a", 0.4756, 0, 0.5787], ["Bi", "2a", 0.7691, 0, 0.2435], ["Bi", "2a", 0.8214, 0, 0.6363], ["S", "2a", 0.0503, 0, 0.74], ["S", "2a", 0.245, 0, 0.4432], ["S", "2a", 0.306, 0, 0.0959], ["S", "2a", 0.3996, 0, 0.7818], ["S", "2a", 0.5593, 0, 0.3933], ["S", "2a", 0.6383, 0, 0.0763], ["S", "2a", 0.7086, 0, 0.7439], ["S", "2a", 0.8946, 0, 0.4351]], "relaxed_in": "r²SCAN+rVV10", "starting_structure": "a calculated one from the Alexandria database"}, "values": {"mean_charges_e": {"Tl": 0.68, "Bi": 1.36, "S": -0.93}, "charges_of_unlike_sites_e": {"S1": -0.98, "S2": -0.98, "S3": -0.86, "S4": -0.94, "S5": -0.87, "S6": -0.93, "S7": -0.99, "S8": -0.93}, "mean_basin_volumes_Å3": {"Tl": 36.8, "Bi": 22.0, "S": 31.1}}, "ground_state": {"method": "r²SCAN+rVV10", "program": "our DFT code", "energy_above_hull_meV_per_atom": 62, "magnetic_order": "none"}, "notes_on_the_results": {"notes": ["The basins leave out 2% of the cell, where the density is under 0.001 electrons per bohr³.", "The remaining notes are on the crystal's structure and ground state.", "The crystal's relaxation moved far from the starting structure."]}, "run_times": {"this_property": ["Our DFT code, r²SCAN+rVV10 single point with Bader charges (14 atoms, 108 k-points): 58 s on 16 vCPUs (Intel Xeon)."]}}